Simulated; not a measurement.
{"formula": "Sc3BrCl7", "space_group": "Cm", "property": "magnetic ordering temperature, exchange couplings and magnons", "method": {"name": "r²SCAN linear response, with a classical Monte Carlo", "program": "The DFT code and UppASD 6.0.2"}, "notes": ["These values belong to the calculated collinear order, which may well not be the real one, and another order would have others.", "The spins are turned slightly, with all the electrons free to relax, and the energy is mapped on E = −Σ J e·e over pairs of unit vectors, so a positive J favours parallel spins.", "The Curie–Weiss temperature is much rougher than an ordering temperature, and can have the wrong sign where couplings compete.", "A coupling's neighbours are the number of such pairs that an atom of its first site has, on average.", "An element's sites are numbered as they come in the structure.", "The remaining notes are on the crystal's structure and ground state.", "Without a U, r²SCAN+rVV10 can turn an insulating oxide or halide with moments into a metal.", "r²SCAN+rVV10 can give a metal moments that are too large, or that the real one lacks, and can choose the wrong order."], "caution": "Some of these results are doubtful; see the notes after them.", "structure": {"cell": {"a": 12.696, "b": 7.35, "c": 8.586, "beta": 136.11}, "sites": [["Sc", "2a", 0, 0, 0], ["Sc", "4b", 0.2494, 0.2488, 1.0023], ["Br", "2a", 0.6957, 0, 0.7205], ["Cl", "2a", 0.2141, 0, 0.7712], ["Cl", "2a", 0.2884, 0, 0.2531], ["Cl", "2a", 0.7858, 0, 0.2329], ["Cl", "4b", 0.0261, 0.2394, 0.2323], ["Cl", "4b", 0.4722, 0.2594, 0.7678]], "relaxed_in": "r²SCAN+rVV10", "starting_structure": "a calculated one from the Alexandria database"}, "values": {"curie_temperature_K": 102, "mean_field_temperature_K": 220, "curie_weiss_temperature_K": 220, "model_keeps_the_order": true, "magnon_bandwidth_meV": 613, "spin_wave_stiffness_meV_Å2": 327, "exchange_stiffness_pJ_per_m": 0.47, "mean_spins_with_what_they_induce_μB": {"Sc1": 0.35, "Sc2": 0.33}, "chief_couplings": [{"pair": "Sc1–Sc2", "distance_Å": 3.64, "neighbours": 2, "J_meV": 14.5}, {"pair": "Sc1–Sc2", "distance_Å": 3.69, "neighbours": 2, "J_meV": 14.0}, {"pair": "Sc1–Sc2", "distance_Å": 6.36, "neighbours": 4, "J_meV": -4.2}, {"pair": "Sc2–Sc2", "distance_Å": 3.66, "neighbours": 1, "J_meV": 10.7}, {"pair": "Sc2–Sc2", "distance_Å": 3.69, "neighbours": 1, "J_meV": 10.7}, {"pair": "Sc2–Sc2", "distance_Å": 5.95, "neighbours": 2, "J_meV": 0.05}, {"pair": "Sc2–Sc2", "distance_Å": 7.33, "neighbours": 2, "J_meV": 6.0}, {"pair": "Sc2–Sc2", "distance_Å": 7.33, "neighbours": 2, "J_meV": 0.7}, {"pair": "Sc1–Sc1", "distance_Å": 7.33, "neighbours": 4, "J_meV": 5.7}]}, "ground_state": {"method": "r²SCAN+rVV10", "program": "dft", "energy_above_hull_meV_per_atom": 21, "magnetic_order": "ferromagnetic", "kind_of_order_is_decided_in_this_method": false}, "notes_on_the_results": {"notes": ["No d or f shell in it has a moment of over 0.25 μB, so the model takes the atoms with the largest moments for its spins. Such moments needn't act as rigid spins, so its temperatures may be far off.", "An oxide or a halide without a gap is often a false metal, whose couplings can be far from the real crystal's.", "In this calculation it is a metal.", "All of one atom's couplings add up to: Sc1 +61.7, Sc2 +54.2 meV. The model fades them out between 12 and 24 Å, and each sum is of the faded ones, though the chief couplings are given whole. Couplings that aren't listed change these sums markedly.", "In the model this order is stable against every small turn, so no spiral, canting or other order lies lower.", "In one direction its order has next to no stiffness, since its layers or chains are hardly coupled or since couplings cancel, and a lone layer or chain of such spins never quite orders. So the Monte Carlo's figure is only an estimate: the temperature at which the order spreads across the finite sample that was simulated, or across one of its layers. Whether and where the real crystal orders would depend on its anisotropy and on quantum fluctuations, which are left out. Couplings that oppose this order cancel 33% of those that favour it. The Monte Carlo's figure is sensitive to errors in that share.", "The magnons are from linear spin-wave theory without anisotropy. Their stiffness is the geometric mean of three principal values that run from 13 to 1700 meV Å². The higher magnons would be broadened by the electrons' spin flips. The model holds these small moments at a fixed size, so its magnons may be far off.", "The response is on a k-mesh of 343 points, with a smearing of 0.1 eV.", "Moments this small change their size as they turn, which the model leaves out, so the temperatures may be wrong by a factor of two or more.", "A metal's distant couplings converge slowly. In our test on 142 metals of up to 16 atoms, by the force theorem, a k-mesh 1.5 times as fine, with the couplings faded out by 36 Å, changed the mean-field temperature by a median 1%. It changed those stiffnesses and magnon speeds that we would give as values by a median 3%, and one in ten by over 14%, and it reversed the order's stability against small turns in 9 of the metals.", "The remaining notes are on the crystal's structure and ground state.", "The magnetic order is undecided, since the lowest states are too close to rank with confidence.", "The ground state's Fermi level lies about 0.2 eV above a gap of about 3.5 eV, with 1 electron between them for every 11 atoms."]}, "run_times": {"this_property": ["r²SCAN single point (11 atoms, 60 k-points, spin-polarised, light settings): 29 s on 4 vCPUs (Intel Xeon).", "r²SCAN single point with exchange couplings (11 atoms, 7×7×7 k-mesh, spin-polarised): 4.3 min on 16 vCPUs (Intel Xeon).", "UppASD, classical Heisenberg Monte Carlo temperature scan with the model's ground state and spin waves (3 spins and 936 couplings per cell, supercells of some thousands of spins): 7.9 min on 2 vCPUs (AMD EPYC).", "Together these used 87 vCPU-minutes."]}}